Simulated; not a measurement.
{"formula": "Ti4Pt5Zn", "space_group": "P4/mmm", "property": "altermagnetism and spin splitting", "method": {"name": "r²SCAN", "program": "dft", "known_error": "Its classing of a given order agreed with a second analysis for all 137 antiferromagnets in our tests, so it is as sure as the calculated order and structure."}, "notes": ["In the calculated order, spins are parallel out to 2.83 Å, and opposed in all of the Ti1–Ti2 pairs at 3.86 Å and in all of the Ti1–Ti1 pairs at 3.87 Å. An element's sites are numbered as they come in the structure. The real crystal's pattern can be another.", "The values leave out spin–orbit coupling.", "The remaining notes are on the crystal's structure and ground state.", "r²SCAN can give a metal moments that are too large, or that the real one lacks, and can choose the wrong order."], "caution": "The crystal's structure or ground state is in some doubt; see the notes after the results.", "values": {"is_altermagnet": false, "largest_spin_moment_within_a_sphere_μB": 0.62}, "structure": {"cell": {"a": 2.825, "c": 18.946}, "sites": [["Ti", "2g", 0, 0, 0.1022], ["Ti", "2g", 0, 0, 0.3061], ["Pt", "1c", 0.5, 0.5, 0], ["Pt", "2h", 0.5, 0.5, 0.2038], ["Pt", "2h", 0.5, 0.5, 0.4049], ["Zn", "1b", 0, 0, 0.5]], "relaxed_in": "r²SCAN", "starting_structure": "a calculated one from the Alexandria database"}, "ground_state": {"method": "r²SCAN", "program": "dft", "energy_above_hull_meV_per_atom": 27, "magnetic_order": "antiferromagnetic", "kind_of_order_is_decided_in_this_method": false}, "notes_on_the_results": {"notes": ["It isn't an altermagnet, since a translation takes one spin's atoms to the other's, which makes the two spins' bands the same at every k-point. None of the orders that were searched is one.", "The remaining notes are on the crystal's structure and ground state.", "The magnetic order is undecided, since the lowest states are too close to rank with confidence."]}}